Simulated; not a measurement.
{"formula": "Sr", "space_group": "Fm-3m", "property": "sound speeds, the Debye temperature, and rough estimates of the thermal conductivity", "method": {"name": "Christoffel's equation for sound, starting from the crystal as relaxed in PBE+D3", "program": "dft", "run_in": "PBE+D3", "by_quantity": ["Debye temperature, longitudinal speed of sound, transverse speed of sound: PBE+D3, from the elastic constants"], "in_general": "The elastic constants, from strained cells in the ground state's own method, give the speeds and the Debye temperature. Cahill's model gives the conductivity of a glass, and Slack's formula a rough one for the crystal, with no scattering calculated and the anharmonicity guessed from Poisson's ratio. In our test on 51 measured crystals, with r²SCAN's elastic constants, Slack's was typically off by a factor of 2.6, either way. The ground state's own program gives the stresses. Our own scripts fit the elastic constants to them, and apply the published formulas."}, "structure": {"cell": {"a": 5.929}, "sites": [["Sr", "4a", 0, 0, 0]], "relaxed_in": "PBE+D3", "starting_structure": "a measured one from the Crystallography Open Database"}, "values": {"longitudinal_sound_speed_of_a_polycrystal_in_km/s": 2.81, "shear_sound_speed_of_a_polycrystal_in_km/s": 1.6, "Debye_mean_of_the_sound_speeds_in_km/s": 1.63, "highest_sound_speed_in_any_direction_in_km/s": 3.45, "lowest_sound_speed_in_any_direction_in_km/s": 0.85, "acoustic_impedance_of_a_polycrystal_in_MRayl": 7.8, "Debye_temperature_from_the_elastic_constants_in_K": 130, "least_lattice_thermal_conductivity_at_300_K_by_Cahill's_model_in_W/(m_K)": 0.24, "lattice_thermal_conductivity_at_300_K_by_Slack's_formula_in_W/(m_K)": null}, "notes_on_the_results": {"notes": ["Sound, from the elastic constants by the DFT code's PBE+D3: in a polycrystal 2.81 km/s lengthwise and 1.60 in shear, from a bulk modulus of 12.5 GPa, a shear modulus of 7.2 GPa and a density of 2.79 g/cm³. Its acoustic impedance is 7.8 MRayl.", "The three waves' speeds in km/s are 2.36, 2.36 and 2.33 along a. Over all directions they range from 0.85 to 3.45.", "Debye temperature: 130 K, from a mean speed of 1.63 km/s, which is over the single crystal's directions and weights the slowest waves most.", "Cahill's model gives 0.24 W/(m K) at 300 K for the conductivity that its lattice would have as a glass, which is roughly the least that it could have.", "In PBE+D3 it is a metal, whose electrons carry and scatter heat, so Slack's estimate is left out."]}, "run_times": {"this_calculation": ["PBE+D3 relaxation in a fixed cell for the elastic constants, 2 runs (1 atom, 20×20×20 k-mesh, 1 step): 6 s each on 4 vCPUs (AMD EPYC)."]}}